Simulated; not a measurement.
{"fragment": "Ir(EtCp)(CO)", "formula": "IrC8H9O", "abbreviations": {"EtCp": "ethylcyclopentadienyl, C7H9"}, "face": "Ir(111)", "about": "Part of a network of reactions for the thermal atomic layer deposition of Ir on itself. The slab was cut from the crystal at rev-vdW-DF2's lattice (a = 3.859 Å), and is 11.1 Å thick, with its lowest 67% of atoms held. In rev-vdW-DF2's tests of this slab with Cl, CO and an adatom, a finer k-mesh than the energies' moved an energy of adsorption by up to 0.02 eV (1.0%), a wider cell (where the site was the same) by 0.05 eV (2.3%), and more held layers by 0.06 eV (2.9%), where the percentages are of those energies' mean size.", "method": "Plane-wave PAW DFT. rev-vdW-DF2 made the structures and vibrations, from starts that learned potentials proposed, and r²SCAN+rVV10, optB88-vdW and RPBE are single points on those structures. optB88-vdW is close kin to rev-vdW-DF2, so their agreement shows little, and RPBE has no dispersion, so it binds large fragments too weakly. A star marks what is adsorbed. Each fragment is alone in its cell on a clean face, where a film that grows is crowded and rough. Energies are electronic, with no zero-point energy unless they say so. The slab is Ir150, with its lowest 100 atoms held, in a cell of 1.61 nm² by 30 Å, with a dipole correction. Its k-mesh is 2×2 shifted for structures and 3×3 shifted for energies, which are extrapolated from a Gaussian smearing of 0.2 eV. Each energy had a search for lower electronic states. rev-vdW-DF2's also tested for a magnet, and the other methods have spin only where it found one. Free molecules and solids were relaxed in rev-vdW-DF2 too, in cells and meshes of their own, and each method has one cutoff for them and the slab. Atoms count as bonded within 1.22 times the sum of their covalent radii plus 0.1 Å, and hollows of different stacking aren't told apart. Wavenumbers are with the slab held still, so by the reduced mass the stretch of a bond to one of its atoms is too low, by up to about half where that atom is much the lighter.", "search": "The learned potential PET-MAD relaxed 112 starts, which were made by docking it at random sites. It then tried 96 changes to the lowest. Another learned potential relaxed 144 more starts. DFT relaxed 4 of the proposed structures.", "known_errors": ["Against 9 binding energies of H, O and small molecules on Ru, Rh and Ir, derived from measurements, the mean absolute error was 0.33 eV (29% of the mean size) in rev-vdW-DF2, 0.49 (43%) in r²SCAN+rVV10, 0.33 (29%) in optB88-vdW and 0.29 (25%) in RPBE. In rev-vdW-DF2, all of them were too strong. RPBE's error is mostly that of NH₃ and two alkanes, which it binds too weakly or not at all. In rev-vdW-DF2, 7 differences between them of over 0.2 eV (0.61 on average) were 25% off, and 100% had the right sign. So rev-vdW-DF2 missed our pass mark (0.2 eV and 25%, with differences under 50% off and 85% right in sign). Trends between faces are barely tested. No measured case had a halogen, a precursor or a large ligand, or was on Mo or a compound.", "In all 26 whole reactions that were checked against tabulated enthalpies (of metal halides, carbonyls and RuO₄), all four methods put the way from the gaseous precursor to the film too far uphill, by a mean 1.6 to 1.9 eV a molecule (47% to 57% of the mean size). Their spread doesn't show this error, and how it's shared among the steps is unknown.", "A random 75 early fragments were searched again, about three times as hard and from another seed. In rev-vdW-DF2 that found a state over 0.1 eV lower (3% of a mean formation energy) in 6 of them, by at most 0.8 eV. The larger ones among them had had about 50 to 65 starts on PET-MAD, where later ones have 112."], "first_starts_that_became_something_else_on_PET-MAD": {"Ir(EtCp)* + CO*": 1}, "formation_energy_eV": {"reaction": "Ir(solid) + 8 CH4(g) + H2O(g) → Ir(EtCp)(CO)* + 12.5 H2(g)", "rev-vdW-DF2": 6.64, "r²SCAN+rVV10": 7.36, "optB88-vdW": 6.51, "RPBE": 8.99, "range": "2.48 eV, 34% of their mean size (0.85 eV without RPBE)", "signs": "agree"}, "in_rev-vdW-DF2": {"bonded": "Ir to 3 Ir; C to 1 Ir", "bonds_to_the_slab_Å": {"Ir1–Ir(s)": [2.59, 2.6, 2.72], "C18–Ir(s)": [1.96]}, "own_bonds_Å": {"C2–C6": 1.52, "Ir1–C9": 2.27, "C6–C9": 1.5, "Ir1–C10": 2.26, "C9–C10": 1.43, "Ir1–C12": 2.24, "C10–C12": 1.44, "Ir1–C14": 2.23, "C12–C14": 1.43, "Ir1–C16": 2.22, "C9–C16": 1.45, "C14–C16": 1.44, "Ir1–C18": 2.09, "C18–O19": 1.18}, "bader_charge_e": 0.21, "bader_charges_e": {"Ir1": 0.36, "C2": 0.02, "C6": 0.06, "C9": -0.05, "C10": -0.08, "C12": -0.07, "C14": -0.07, "C16": -0.11, "C18": 0.81, "O19": -1.1}, "work_function_eV": {"clean": 5.75, "with_it": 4.72}, "d_band_centre_of_the_bonded_atoms_when_clean_eV": -2.13, "largest_move_of_a_slab_atom_Å": 0.22, "wavenumbers_cm-1": "38 49 54 57 83 102 106 135 150 223 236 244 309 323 348 393 423 446 507 549 560 617 753 809 823 841 866 887 900 973 1000 1028 1046 1047 1055 1178 1209 1242 1294 1334 1358 1367 1373 1399 1437 1446 1456 1798 2880 2917 2929 2991 3019 3103 3145 3152 3161", "poses_and_their_eV_above_it_on_the_structures_mesh": [["Ir to 3 Ir; C to 1 Ir", 0.0], ["Ir to 3 Ir; C to 1 Ir", 0.06], ["Ir to 3 Ir; C to 1 Ir", 0.08], ["Ir to 3 Ir; C to 1 Ir (×3)", 0.4]], "structure_Å": "Ir1 0.00 0.00 2.14; C2 3.60 -0.62 3.71; H3 4.59 -1.08 3.62; H4 3.58 -0.04 4.65; H5 3.48 0.08 2.87; C6 2.51 -1.69 3.68; H7 2.64 -2.39 4.52; H8 2.61 -2.30 2.76; C9 1.11 -1.16 3.75; C10 0.67 0.08 4.30; H11 1.31 0.88 4.66; C12 -0.77 0.13 4.24; H13 -1.39 0.96 4.56; C14 -1.23 -1.08 3.64; H15 -2.26 -1.35 3.44; C16 -0.07 -1.88 3.33; H17 -0.08 -2.86 2.86; C18 0.08 2.09 2.17; O19 0.13 2.86 3.06; Ir(s) -1.41 -0.48 0.03; Ir(s) 1.44 -0.48 0.04; Ir(s) 0.01 1.92 0.22"}, "run_times": ["a search for a fragment's poses with the learned potential PET-MAD (169 atoms): 1,849 s on 16 vCPUs (AMD EPYC).", "relaxations with a learned potential, and not DFT (169 atoms): 45 s on one shared H100.", "rev-vdW-DF2 relaxation of a slab, 5 runs (150 to 169 atoms): 177 to 1,791 s each on 16 vCPUs (AMD EPYC).", "a run of the DFT code that needed more memory, 2 runs (150 to 169 atoms): 260 to 424 s each on 16 vCPUs (AMD EPYC).", "rev-vdW-DF2 single point on a slab, with a search for lower electronic states, 2 runs (150 to 169 atoms): 962 to 2,359 s each on 32 vCPUs (AMD EPYC, Intel Xeon).", "r²SCAN+rVV10 single point on a slab, with a search for lower electronic states, 2 runs (150 to 169 atoms): 475 to 1,042 s each on 16 vCPUs (AMD EPYC).", "optB88-vdW single point on a slab, with a search for lower electronic states, 2 runs (150 to 169 atoms): 189 to 425 s each on 16 vCPUs (AMD EPYC).", "RPBE single point on a slab, with a search for lower electronic states, 2 runs (150 to 169 atoms): 123 to 359 s each on 16 vCPUs (AMD EPYC).", "rev-vdW-DF2 single point on a slab, with a search for lower electronic states (150 atoms): 111 s on 16 vCPUs (AMD EPYC).", "rev-vdW-DF2 force constants of an adsorbate by finite differences in the DFT code, 4 runs (169 atoms): 1,978 to 2,673 s each on 16 vCPUs (AMD EPYC)."]}